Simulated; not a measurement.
{"pair": "He–Nb", "atomic_numbers": [2, 41], "series": ["Short-range repulsion between He and another atom", "Short-range repulsion between Nb and another atom"], "about": "The energy of two neutral atoms as they're pushed together, over that of the separate atoms in the same method. It sets how an ion scatters and slows in plasma etching, sputtering and implantation. Each value is that of the lowest electronic state found with the nuclei at rest. A real collision can be too fast to stay in that state, and can eject electrons, and in a solid the neighbours change the last few eV.", "method": "All-electron calculations in PySCF, spin-unrestricted, with scalar relativity (spin-free X2C), Gaussian nuclei, density fitting and no spin–orbit coupling. The basis is Dyall's uncontracted all-electron triple-zeta one, to which we added even-tempered diffuse functions, and d and f functions in its gaps. It has no counterpoise correction. Of the functionals, r²SCAN is the main one, and only ωB97M-V has a term for dispersion.", "search": "At each distance r²SCAN searched the spins and the numbers of filled σ, π, δ and φ orbitals, in the like double-zeta basis, with real orbitals and the symmetry C2v. It moved one electron at a time, tried the neighbouring distances' configurations and orbitals, and tried opposite spins on the two atoms. The other methods ranked up to twelve of its configurations within 2 eV of its lowest, in that basis. Its own lowest few and each of theirs were then run in the triple-zeta basis, where each method gives its lowest. They all start from r²SCAN's orbitals, so they can miss a state that it puts higher or lacks, as where Hartree–Fock would part the two spins further, or slide into another of the same symmetry. No solution's stability was tested, so one may be a saddle point, and too high. For each free atom, up to eight within 2 eV were run in every method. A d-block atom was also run from every high-spin filling of its s and d orbitals, and of their hybrids. Under about 100 eV, Hartree–Fock then made a like search of its own for the pair, and gives the lower of its two results. MP2 and CCSD(T) weren't run on that search's states.", "correlated_methods": "CCSD(T) is unrestricted MP2 in the triple-zeta basis, plus the difference between CCSD(T) and MP2 in the double-zeta one, without its highest empty orbitals. For the pair it's the lowest over the configurations that are lowest in r²SCAN, ωB97M-V or MP2. A run with an amplitude over 0.6 has broken down, and isn't counted, for the pair or for an atom. CCSD(T) also needs the same Hartree–Fock determinant in both bases. So under 100 eV it isn't given where a jump in the difference between their MP2 correlation energies suggests otherwise, as at about 0.2% of points. MP2 and CCSD(T) correlate the outer 33 of the 43 electrons, and are given only at distances where a gap still lies between those and the rest. In MP2 tests of four heavy pairs that freeze shallow shells, that raised the repulsion by up to 4% at 20 to 110 eV, and by up to 16% at a few eV.", "formulas": "ZBL, Kr–C and Molière aren't calculations of this pair. They're the general screened Coulomb formulas that simulators of sputtering and implantation use, with the last two on Firsov's screening length, as in SDTrimSP's manual (Mutzke et al., report IPP 2019-02).", "numerical_checks": "A sample of 89 pairs was searched again, about twice as widely. Atoms with open d shells are the hardest to search, and there is one such atom in 39 of those pairs, and two in 14. Of the sample's 1845 distances, the second search was over 0.05 eV lower at 5 (at worst by 0.08 eV, for Mg–La at 2.2 Å, or 4% of its energy of 2.11 eV), and the first at 4 (at worst by 0.12 eV, for Br–Zr at 2 Å, or 7.1% of its energy of -1.67 eV). At 24 test geometries of 12 pairs, a much finer grid, exact integrals on the same density, and dropping fewer nearly dependent functions each moved r²SCAN's repulsion by at most 0.004 eV, and at most 0.7%.", "lab_check": "This sort of pair hasn't been checked against measurements, which we have only for pairs of noble gases. Pairs of noble gases missed our check against 26 curves of 14 pairs, which were fitted to the scattering of fast beams between 1954 and 1974, and mostly come from one review (Leonas, Sov. Phys. Usp. 15, 266 (1973)). At the middles of those curves, from 0.4 to 78 eV, r²SCAN's closest approach is off by a mean 5.4% (the mark was 5%, the signed mean is +3.7% and the worst 13%), CCSD(T)'s by 5.4% and the ZBL formula's by 9.7%. In its changes between pairs, of a mean 0.61 Å, r²SCAN is off by 21% (the mark was a third), with the right sign in 219 of the 222 over 0.1 Å.", "free_atoms_in_r²SCAN": {"He": {"spin": 0, "highest_filled_level_eV": -16.54}, "Nb": {"spin": 5, "highest_filled_level_eV": -3.63}}, "energies_eV": [{"distance_Å": 0.07, "r²SCAN": 9747.0, "LDA": 9745.6, "PBE0": 9746.3, "ωB97M-V": 9747.0, "Hartree–Fock": 9748.8, "MP2": 9746.5, "CCSD(T)": 9746.8, "ZBL": 10058.1, "Kr–C": 10058.0, "Molière": 9576.2}, {"distance_Å": 0.1, "r²SCAN": 5696.4, "LDA": 5694.3, "PBE0": 5695.5, "ωB97M-V": 5696.3, "Hartree–Fock": 5698.1, "MP2": 5695.8, "CCSD(T)": 5696.1, "ZBL": 5888.1, "Kr–C": 5849.3, "Molière": 5587.0}, {"distance_Å": 0.125, "r²SCAN": 3946.6, "LDA": 3944.7, "PBE0": 3945.8, "ωB97M-V": 3946.4, "Hartree–Fock": 3948.1, "MP2": 3945.8, "CCSD(T)": 3946.1, "ZBL": 4104.5, "Kr–C": 4060.7, "Molière": 3885.9}, {"distance_Å": 0.15, "r²SCAN": 2859.8, "LDA": 2858.2, "PBE0": 2859.1, "ωB97M-V": 2859.6, "Hartree–Fock": 2861.1, "MP2": 2858.9, "CCSD(T)": 2859.2, "ZBL": 3002.7, "Kr–C": 2964.3, "Molière": 2840.9}, {"distance_Å": 0.2, "r²SCAN": 1662.2, "LDA": 1660.7, "PBE0": 1661.6, "ωB97M-V": 1662.0, "Hartree–Fock": 1663.6, "MP2": 1661.3, "CCSD(T)": 1661.6, "ZBL": 1764.2, "Kr–C": 1743.9, "Molière": 1679.5}, {"distance_Å": 0.25, "r²SCAN": 1074.4, "LDA": 1072.5, "PBE0": 1073.9, "ωB97M-V": 1074.4, "Hartree–Fock": 1076.3, "MP2": 1073.7, "CCSD(T)": 1074.0, "ZBL": 1123.6, "Kr–C": 1117.8, "Molière": 1088.5}, {"distance_Å": 0.3, "r²SCAN": 744.9, "LDA": 742.6, "PBE0": 744.4, "ωB97M-V": 744.9, "Hartree–Fock": 747.3, "MP2": 744.4, "CCSD(T)": 744.8, "ZBL": 755.0, "Kr–C": 757.5, "Molière": 751.3}, {"distance_Å": 0.35, "r²SCAN": 534.7, "LDA": 532.4, "PBE0": 534.3, "ωB97M-V": 534.8, "Hartree–Fock": 537.2, "MP2": 534.4, "CCSD(T)": 534.7, "ZBL": 527.7, "Kr–C": 533.7, "Molière": 542.7}, {"distance_Å": 0.4, "r²SCAN": 389.4, "LDA": 387.5, "PBE0": 389.1, "ωB97M-V": 389.4, "Hartree–Fock": 391.5, "MP2": 389.1, "CCSD(T)": 389.4, "ZBL": 380.2, "Kr–C": 387.2, "Molière": 405.4}, {"distance_Å": 0.45, "r²SCAN": 286.5, "LDA": 284.7, "PBE0": 286.2, "ωB97M-V": 286.2, "Hartree–Fock": 288.2, "MP2": 286.1, "CCSD(T)": 286.4, "ZBL": 280.7, "Kr–C": 287.4, "Molière": 310.6}, {"distance_Å": 0.5, "r²SCAN": 213.2, "LDA": 211.4, "PBE0": 213.0, "ωB97M-V": 212.6, "Hartree–Fock": 214.7, "MP2": 212.8, "CCSD(T)": 212.8, "ZBL": 211.6, "Kr–C": 217.4, "Molière": 242.6}, {"distance_Å": 0.6, "r²SCAN": 123.1, "LDA": 121.1, "PBE0": 122.5, "ωB97M-V": 122.1, "Hartree–Fock": 124.2, "MP2": 122.2, "CCSD(T)": 122.2, "ZBL": 126.2, "Kr–C": 130.0, "Molière": 154.2}, {"distance_Å": 0.7, "r²SCAN": 74.98, "LDA": 73.09, "PBE0": 74.48, "ωB97M-V": 74.09, "Hartree–Fock": 76.07, "MP2": 74.09, "CCSD(T)": 74.0, "ZBL": 79.21, "Kr–C": 81.57, "Molière": 101.8}, {"distance_Å": 0.8, "r²SCAN": 47.56, "LDA": 45.83, "PBE0": 47.18, "ωB97M-V": 46.84, "Hartree–Fock": 48.77, "MP2": 46.86, "CCSD(T)": 46.79, "ZBL": 51.63, "Kr–C": 53.1, "Molière": 68.93}, {"distance_Å": 0.9, "r²SCAN": 30.79, "LDA": 29.37, "PBE0": 30.64, "ωB97M-V": 30.4, "Hartree–Fock": 32.07, "MP2": 30.46, "CCSD(T)": 30.39, "ZBL": 34.66, "Kr–C": 35.59, "Molière": 47.52}, {"distance_Å": 1.0, "r²SCAN": 19.97, "LDA": 18.95, "PBE0": 19.83, "ωB97M-V": 19.84, "Hartree–Fock": 21.2, "MP2": 19.88, "CCSD(T)": 19.79, "ZBL": 23.81, "Kr–C": 24.43, "Molière": 33.2}, {"distance_Å": 1.1, "r²SCAN": 12.81, "LDA": 11.87, "PBE0": 12.69, "ωB97M-V": 12.83, "Hartree–Fock": 13.91, "MP2": 12.77, "CCSD(T)": 12.77, "ZBL": 16.68, "Kr–C": 17.08, "Molière": 23.45}, {"distance_Å": 1.2, "r²SCAN": 8.076, "LDA": 7.222, "PBE0": 7.974, "ωB97M-V": 8.203, "Hartree–Fock": 9.01, "MP2": 8.036, "CCSD(T)": 8.17, "ZBL": 11.87, "Kr–C": 12.13, "Molière": 16.7}, {"distance_Å": 1.3, "r²SCAN": 4.986, "LDA": 4.225, "PBE0": 4.901, "ωB97M-V": 5.091, "Hartree–Fock": 5.767, "MP2": 4.953, "CCSD(T)": 5.052, "ZBL": 8.574, "Kr–C": 8.719, "Molière": 11.98}, {"distance_Å": 1.4, "r²SCAN": 3.007, "LDA": 2.335, "PBE0": 2.939, "ωB97M-V": 3.092, "Hartree–Fock": 3.656, "MP2": 2.985, "CCSD(T)": 3.053, "ZBL": 6.27, "Kr–C": 6.331, "Molière": 8.641}, {"distance_Å": 1.5, "r²SCAN": 1.769, "LDA": 1.181, "PBE0": 1.716, "ωB97M-V": 1.837, "Hartree–Fock": 2.308, "MP2": 1.761, "CCSD(T)": 1.803, "ZBL": 4.639, "Kr–C": 4.635, "Molière": 6.267}, {"distance_Å": 1.6, "r²SCAN": 1.013, "LDA": 0.506, "PBE0": 0.977, "ωB97M-V": 1.069, "Hartree–Fock": 1.463, "MP2": 1.022, "CCSD(T)": 1.043, "ZBL": 3.468, "Kr–C": 3.416, "Molière": 4.566}, {"distance_Å": 1.8, "r²SCAN": 0.312, "LDA": -0.048, "PBE0": 0.305, "ωB97M-V": 0.356, "Hartree–Fock": 0.629, "MP2": 0.349, "CCSD(T)": 0.346, "ZBL": 1.996, "Kr–C": 1.886, "Molière": 2.451}, {"distance_Å": 2.0, "r²SCAN": 0.104, "LDA": -0.134, "PBE0": 0.117, "ωB97M-V": 0.149, "Hartree–Fock": 0.329, "MP2": 0.154, "CCSD(T)": 0.143, "ZBL": 1.19, "Kr–C": 1.058, "Molière": 1.332}, {"distance_Å": 2.2, "r²SCAN": 0.056, "LDA": -0.094, "PBE0": 0.078, "ωB97M-V": 0.104, "Hartree–Fock": 0.218, "MP2": 0.105, "CCSD(T)": 0.095, "ZBL": 0.731, "Kr–C": 0.601, "Molière": 0.731}], "closest_approach": {"about": "The turning point of a head-on collision with that energy in the centre-of-mass frame, by interpolating each method's energies.", "values": [{"energy_eV": 1, "distance_Å": {"r²SCAN": 1.602, "LDA": 1.522, "PBE0": 1.596, "ωB97M-V": 1.612, "Hartree–Fock": 1.686, "MP2": 1.604, "CCSD(T)": 1.608, "ZBL": 2.07, "Kr–C": 2.02, "Molière": 2.095}, "formulas'_errors_in_%_of_r²SCAN's_distance": {"ZBL": 29.2, "Kr–C": 26.1, "Molière": 30.8}, "of_the_methods_but_Hartree–Fock": {"spread_in_%_of_r²SCAN's_distance": 5.6, "against_ZBL": "all stop the atoms closer together"}}, {"energy_eV": 3, "distance_Å": {"r²SCAN": 1.4, "LDA": 1.359, "PBE0": 1.396, "ωB97M-V": 1.406, "Hartree–Fock": 1.443, "MP2": 1.399, "CCSD(T)": 1.403, "ZBL": 1.651, "Kr–C": 1.643, "Molière": 1.734}, "formulas'_errors_in_%_of_r²SCAN's_distance": {"ZBL": 17.9, "Kr–C": 17.3, "Molière": 23.9}, "of_the_methods_but_Hartree–Fock": {"spread_in_%_of_r²SCAN's_distance": 3.3, "against_ZBL": "all stop the atoms closer together"}}, {"energy_eV": 10, "distance_Å": {"r²SCAN": 1.154, "LDA": 1.135, "PBE0": 1.152, "ωB97M-V": 1.156, "Hartree–Fock": 1.176, "MP2": 1.153, "CCSD(T)": 1.155, "ZBL": 1.252, "Kr–C": 1.258, "Molière": 1.355}, "formulas'_errors_in_%_of_r²SCAN's_distance": {"ZBL": 8.5, "Kr–C": 9.0, "Molière": 17.4}, "of_the_methods_but_Hartree–Fock": {"spread_in_%_of_r²SCAN's_distance": 1.8, "against_ZBL": "all stop the atoms closer together"}}, {"energy_eV": 30, "distance_Å": {"r²SCAN": 0.906, "LDA": 0.895, "PBE0": 0.905, "ωB97M-V": 0.903, "Hartree–Fock": 0.916, "MP2": 0.904, "CCSD(T)": 0.903, "ZBL": 0.938, "Kr–C": 0.945, "Molière": 1.029}, "formulas'_errors_in_%_of_r²SCAN's_distance": {"ZBL": 3.5, "Kr–C": 4.3, "Molière": 13.6}, "of_the_methods_but_Hartree–Fock": {"spread_in_%_of_r²SCAN's_distance": 1.2, "against_ZBL": "all stop the atoms closer together"}}, {"energy_eV": 100, "distance_Å": {"r²SCAN": 0.641, "LDA": 0.637, "PBE0": 0.64, "ωB97M-V": 0.639, "Hartree–Fock": 0.643, "MP2": 0.639, "CCSD(T)": 0.639, "ZBL": 0.649, "Kr–C": 0.655, "Molière": 0.704}, "formulas'_errors_in_%_of_r²SCAN's_distance": {"ZBL": 1.3, "Kr–C": 2.3, "Molière": 9.9}, "of_the_methods_but_Hartree–Fock": {"spread_in_%_of_r²SCAN's_distance": 0.6, "against_ZBL": "all stop the atoms closer together"}}, {"energy_eV": 300, "distance_Å": {"r²SCAN": 0.4423, "LDA": 0.4414, "PBE0": 0.4422, "ωB97M-V": 0.4422, "Hartree–Fock": 0.4433, "MP2": 0.4422, "CCSD(T)": 0.4423, "ZBL": 0.4387, "Kr–C": 0.4426, "Molière": 0.4568}, "formulas'_errors_in_%_of_r²SCAN's_distance": {"ZBL": -0.8, "Kr–C": 0.1, "Molière": 3.3}, "of_the_methods_but_Hartree–Fock": {"spread_in_%_of_r²SCAN's_distance": 0.2, "against_ZBL": "all stop the atoms farther apart"}}, {"energy_eV": 1000, "distance_Å": {"r²SCAN": 0.2592, "LDA": 0.259, "PBE0": 0.2592, "ωB97M-V": 0.2592, "Hartree–Fock": 0.2595, "MP2": 0.2591, "CCSD(T)": 0.2592, "ZBL": 0.2641, "Kr–C": 0.2637, "Molière": 0.2608}, "formulas'_errors_in_%_of_r²SCAN's_distance": {"ZBL": 1.9, "Kr–C": 1.7, "Molière": 0.6}, "of_the_methods_but_Hartree–Fock": {"spread_in_%_of_r²SCAN's_distance": 0.1, "against_ZBL": "all stop the atoms closer together"}}, {"energy_eV": 3000, "distance_Å": {"r²SCAN": 0.1461, "LDA": 0.146, "PBE0": 0.1461, "ωB97M-V": 0.1461, "Hartree–Fock": 0.1461, "MP2": 0.1461, "CCSD(T)": 0.1461, "ZBL": 0.1501, "Kr–C": 0.149, "Molière": 0.1454}, "formulas'_errors_in_%_of_r²SCAN's_distance": {"ZBL": 2.7, "Kr–C": 2.0, "Molière": -0.5}, "of_the_methods_but_Hartree–Fock": {"spread_in_%_of_r²SCAN's_distance": 0.0, "against_ZBL": "all stop the atoms closer together"}}]}, "momentum_transfer_cross_section": {"about": "The classical scattering integral of 1 − cos θ over the impact area, at that energy in the centre-of-mass frame, by our own quadrature. A calculated curve counts only where it's positive, so the pair's attraction is left out. The nuclear stopping is the energy that the moving atom loses to one at rest, integrated over the impact area, and so is that area times half its loss in a head-on collision. It's for the elements' mean masses, and leaves out electronic stopping.", "values": [{"energy_eV": 100, "area_Å²": {"r²SCAN": 1.64, "LDA": 1.61, "PBE0": 1.63, "ωB97M-V": 1.63, "Hartree–Fock": 1.66, "MP2": 1.63, "CCSD(T)": 1.62, "ZBL": 1.69, "Kr–C": 1.73, "Molière": 2.03}, "formulas'_errors_in_%_of_r²SCAN's_area": {"ZBL": 3.4, "Kr–C": 5.3, "Molière": 24.1}, "nuclear_stopping": {"He on Nb": {"energy_in_the_laboratory_eV": 104, "eV_Å²": {"r²SCAN": 13.5, "ZBL": 14.0}}, "Nb on He": {"energy_in_the_laboratory_eV": 2421, "eV_Å²": {"r²SCAN": 314.0, "ZBL": 325.0}}}}, {"energy_eV": 300, "area_Å²": {"r²SCAN": 0.816, "LDA": 0.811, "PBE0": 0.815, "ωB97M-V": 0.813, "Hartree–Fock": 0.819, "MP2": 0.814, "CCSD(T)": 0.814, "ZBL": 0.814, "Kr–C": 0.831, "Molière": 0.926}, "formulas'_errors_in_%_of_r²SCAN's_area": {"ZBL": -0.2, "Kr–C": 1.8, "Molière": 13.5}, "nuclear_stopping": {"He on Nb": {"energy_in_the_laboratory_eV": 313, "eV_Å²": {"r²SCAN": 20.2, "ZBL": 20.2}}, "Nb on He": {"energy_in_the_laboratory_eV": 7263, "eV_Å²": {"r²SCAN": 469.0, "ZBL": 468.0}}}}, {"energy_eV": 1000, "area_Å²": {"r²SCAN": 0.32, "LDA": 0.319, "PBE0": 0.32, "ωB97M-V": 0.32, "Hartree–Fock": 0.321, "MP2": 0.32, "CCSD(T)": 0.32, "ZBL": 0.319, "Kr–C": 0.322, "Molière": 0.328}, "formulas'_errors_in_%_of_r²SCAN's_area": {"ZBL": -0.2, "Kr–C": 0.7, "Molière": 2.5}, "nuclear_stopping": {"He on Nb": {"energy_in_the_laboratory_eV": 1043, "eV_Å²": {"r²SCAN": 26.4, "ZBL": 26.4}}, "Nb on He": {"energy_in_the_laboratory_eV": 24211, "eV_Å²": {"r²SCAN": 613.0, "ZBL": 612.0}}}}, {"energy_eV": 3000, "area_Å²": {"r²SCAN": 0.11, "LDA": 0.11, "PBE0": 0.11, "ωB97M-V": 0.11, "Hartree–Fock": 0.11, "MP2": 0.11, "CCSD(T)": 0.11, "ZBL": 0.115, "Kr–C": 0.114, "Molière": 0.111}, "formulas'_errors_in_%_of_r²SCAN's_area": {"ZBL": 4.7, "Kr–C": 3.8, "Molière": 0.6}, "nuclear_stopping": {"He on Nb": {"energy_in_the_laboratory_eV": 3129, "eV_Å²": {"r²SCAN": 27.3, "ZBL": 28.6}}, "Nb on He": {"energy_in_the_laboratory_eV": 72634, "eV_Å²": {"r²SCAN": 633.0, "ZBL": 663.0}}}}]}, "electronic_states": {"about": "In r²SCAN. The screening is the energy as a share of the bare nuclei's repulsion. The spin is the excess of electrons with one spin over those with the other, or 2S. Where S² is well over S(S + 1), the determinant mixes several spin states, and its spin needn't be the true ground state's. Other methods' spins are given where their lowest configuration's differs. A dipole is positive if the second atom's end is. The next configuration's energy is over the lowest's, and is given only where one that was run lies within 1 eV. It has to differ in its numbers of σ, π, δ or φ electrons, or of doubly filled orbitals.", "values": [{"distance_Å": 0.07, "screening": 0.578, "electrons": "19 σ, 18 π, 6 δ", "spin": 5, "S²": 8.75, "highest_filled_level_eV": -4.43, "dipole_D": 0.35, "starts_tried": 14}, {"distance_Å": 0.1, "screening": 0.482, "electrons": "19 σ, 18 π, 6 δ", "spin": 5, "S²": 8.75, "highest_filled_level_eV": -4.41, "dipole_D": 0.24, "starts_tried": 16}, {"distance_Å": 0.125, "screening": 0.418, "electrons": "19 σ, 18 π, 6 δ", "spin": 5, "S²": 8.75, "highest_filled_level_eV": -4.41, "dipole_D": 0.25, "starts_tried": 16}, {"distance_Å": 0.15, "screening": 0.363, "electrons": "19 σ, 18 π, 6 δ", "spin": 5, "S²": 8.75, "highest_filled_level_eV": -4.43, "dipole_D": 0.28, "starts_tried": 16}, {"distance_Å": 0.2, "screening": 0.282, "electrons": "19 σ, 18 π, 6 δ", "spin": 5, "S²": 8.75, "highest_filled_level_eV": -4.51, "dipole_D": 0.36, "starts_tried": 16}, {"distance_Å": 0.25, "screening": 0.227, "electrons": "19 σ, 18 π, 6 δ", "spin": 5, "S²": 8.75, "highest_filled_level_eV": -4.56, "dipole_D": 0.42, "starts_tried": 16}, {"distance_Å": 0.3, "screening": 0.189, "electrons": "19 σ, 18 π, 6 δ", "spin": 5, "S²": 8.75, "highest_filled_level_eV": -4.57, "dipole_D": 0.5, "starts_tried": 16}, {"distance_Å": 0.35, "screening": 0.158, "electrons": "19 σ, 18 π, 6 δ", "spin": 5, "S²": 8.75, "highest_filled_level_eV": -4.19, "dipole_D": 0.58, "starts_tried": 16}, {"distance_Å": 0.4, "screening": 0.132, "electrons": "19 σ, 18 π, 6 δ", "spin": 5, "S²": 8.75, "highest_filled_level_eV": -3.8, "dipole_D": 0.67, "next_configuration_eV": 0.71, "starts_tried": 17}, {"distance_Å": 0.45, "screening": 0.109, "electrons": "19 σ, 18 π, 6 δ", "spin": 5, "S²": 8.75, "highest_filled_level_eV": -3.53, "dipole_D": 0.79, "spin_in_other_methods": {"LDA": 1, "ωB97M-V": 1}, "next_configuration_eV": 0.46, "starts_tried": 16}, {"distance_Å": 0.5, "screening": 0.0903, "electrons": "19 σ, 18 π, 6 δ", "spin": 5, "S²": 8.75, "highest_filled_level_eV": -3.35, "dipole_D": 0.91, "spin_in_other_methods": {"LDA": 1, "ωB97M-V": 1, "MP2": 1, "CCSD(T)": 1}, "next_configuration_eV": 0.28, "starts_tried": 22}, {"distance_Å": 0.6, "screening": 0.0625, "electrons": "19 σ, 18 π, 6 δ", "spin": 5, "S²": 8.75, "highest_filled_level_eV": -3.11, "dipole_D": 1.12, "spin_in_other_methods": {"LDA": 1, "PBE0": 1, "ωB97M-V": 1, "MP2": 1, "CCSD(T)": 1}, "next_configuration_eV": 0.08, "starts_tried": 20}, {"distance_Å": 0.7, "screening": 0.0444, "electrons": "19 σ, 18 π, 6 δ", "spin": 5, "S²": 8.75, "highest_filled_level_eV": -3.02, "dipole_D": 1.26, "spin_in_other_methods": {"LDA": 1, "PBE0": 1, "ωB97M-V": 1, "MP2": 1, "CCSD(T)": 1}, "next_configuration_eV": 0.01, "starts_tried": 23}, {"distance_Å": 0.8, "screening": 0.0322, "electrons": "19 σ, 18 π, 6 δ", "spin": 5, "S²": 8.75, "highest_filled_level_eV": -3.01, "dipole_D": 1.31, "spin_in_other_methods": {"LDA": 1, "PBE0": 1, "ωB97M-V": 1, "MP2": 1, "CCSD(T)": 1}, "next_configuration_eV": 0.11, "starts_tried": 26}, {"distance_Å": 0.9, "screening": 0.0235, "electrons": "19 σ, 18 π, 6 δ", "spin": 5, "S²": 8.75, "highest_filled_level_eV": -3.05, "dipole_D": 1.25, "spin_in_other_methods": {"LDA": 1, "ωB97M-V": 1, "MP2": 1, "CCSD(T)": 1}, "next_configuration_eV": 0.24, "starts_tried": 23}, {"distance_Å": 1.0, "screening": 0.0169, "electrons": "19 σ, 18 π, 6 δ", "spin": 5, "S²": 8.75, "highest_filled_level_eV": -3.11, "dipole_D": 1.1, "spin_in_other_methods": {"ωB97M-V": 3, "MP2": 3, "CCSD(T)": 3}, "next_configuration_eV": 0.39, "starts_tried": 23}, {"distance_Å": 1.1, "screening": 0.0119, "electrons": "19 σ, 18 π, 6 δ", "spin": 5, "S²": 8.75, "highest_filled_level_eV": -3.17, "dipole_D": 0.91, "spin_in_other_methods": {"ωB97M-V": 3, "CCSD(T)": 3}, "next_configuration_eV": 0.53, "starts_tried": 16}, {"distance_Å": 1.2, "screening": 0.00821, "electrons": "19 σ, 18 π, 6 δ", "spin": 5, "S²": 8.75, "highest_filled_level_eV": -3.22, "dipole_D": 0.69, "next_configuration_eV": 0.66, "starts_tried": 16}, {"distance_Å": 1.3, "screening": 0.00549, "electrons": "19 σ, 18 π, 6 δ", "spin": 5, "S²": 8.75, "highest_filled_level_eV": -3.27, "dipole_D": 0.47, "next_configuration_eV": 0.77, "starts_tried": 16}, {"distance_Å": 1.4, "screening": 0.00357, "electrons": "19 σ, 18 π, 6 δ", "spin": 5, "S²": 8.75, "highest_filled_level_eV": -3.31, "dipole_D": 0.25, "next_configuration_eV": 0.86, "starts_tried": 16}, {"distance_Å": 1.5, "screening": 0.00225, "electrons": "19 σ, 18 π, 6 δ", "spin": 5, "S²": 8.75, "highest_filled_level_eV": -3.34, "dipole_D": 0.04, "next_configuration_eV": 0.93, "starts_tried": 16}, {"distance_Å": 1.6, "screening": 0.00137, "electrons": "19 σ, 18 π, 6 δ", "spin": 5, "S²": 8.75, "highest_filled_level_eV": -3.37, "dipole_D": -0.15, "next_configuration_eV": 0.99, "starts_tried": 16}, {"distance_Å": 1.8, "screening": 0.000475, "electrons": "19 σ, 18 π, 6 δ", "spin": 5, "S²": 8.75, "highest_filled_level_eV": -3.42, "dipole_D": -0.45, "next_configuration_eV": 0.81, "starts_tried": 16}, {"distance_Å": 2.0, "screening": 0.000176, "electrons": "19 σ, 18 π, 6 δ", "spin": 5, "S²": 8.75, "highest_filled_level_eV": -3.48, "dipole_D": -0.63, "next_configuration_eV": 0.55, "starts_tried": 16}, {"distance_Å": 2.2, "screening": 0.000105, "electrons": "19 σ, 18 π, 6 δ", "spin": 5, "S²": 8.75, "highest_filled_level_eV": -3.52, "dipole_D": -0.69, "next_configuration_eV": 0.36, "starts_tried": 20}]}, "convergence_with_the_basis": [{"distance_Å": 0.15, "r²SCAN_eV": {"double_zeta": 2863.9, "triple_zeta": 2859.8, "quadruple_zeta": 2858.9}, "triple_over_quadruple_in_%": 0.0}, {"distance_Å": 0.45, "r²SCAN_eV": {"double_zeta": 287.2, "triple_zeta": 286.5, "quadruple_zeta": 286.0}, "triple_over_quadruple_in_%": 0.2}, {"distance_Å": 0.9, "r²SCAN_eV": {"double_zeta": 31.09, "triple_zeta": 30.79, "quadruple_zeta": 30.73}, "triple_over_quadruple_in_%": 0.2}, {"distance_Å": 1.4, "r²SCAN_eV": {"double_zeta": 3.027, "triple_zeta": 3.007, "quadruple_zeta": 3.002}, "triple_over_quadruple_in_%": 0.2}], "against_VASP": {"about": "How close VASP's PAW files can come. These are other runs than those above: r²SCAN without spin and with Fermi smearing of 0.3 eV, for the pair and its atoms, so that both codes treat spin and occupations alike. The values are free energies. VASP had its PBE-made files, a cubic box of 11 Å and the stated cutoff. Its error is against PySCF with all electrons, and includes those of its frozen cores, its overlapping spheres, its cutoff and its box, and that of PySCF's basis. The box's reached 3.5% in tests with Cs, at 3 eV. VASP's error is given as a percentage only where the all-electron repulsion is over 3 eV. A null is a run that didn't converge or finish, as VASP's may not where its spheres overlap far.", "values": [{"distance_Å": 0.5, "all_electrons_eV": 211.5, "VASP_eV": {"He and Nb_pv at 400 eV": 238.7, "He and Nb_sv at 400 eV": 208.5, "He_GW and Nb_sv_GW at 900 eV": 215.3}, "error_in_%": {"He and Nb_pv at 400 eV": 12.9, "He and Nb_sv at 400 eV": -1.5, "He_GW and Nb_sv_GW at 900 eV": 1.8}}, {"distance_Å": 0.6, "all_electrons_eV": 121.0, "VASP_eV": {"He and Nb_pv at 400 eV": 151.8, "He and Nb_sv at 400 eV": 135.1, "He_GW and Nb_sv_GW at 900 eV": 125.7}, "error_in_%": {"He and Nb_pv at 400 eV": 25.4, "He and Nb_sv at 400 eV": 11.6, "He_GW and Nb_sv_GW at 900 eV": 3.8}}, {"distance_Å": 0.7, "all_electrons_eV": 72.85, "VASP_eV": {"He and Nb_pv at 400 eV": 96.41, "He and Nb_sv at 400 eV": 83.56, "He_GW and Nb_sv_GW at 900 eV": 76.21}, "error_in_%": {"He and Nb_pv at 400 eV": 32.3, "He and Nb_sv at 400 eV": 14.7, "He_GW and Nb_sv_GW at 900 eV": 4.6}}, {"distance_Å": 0.8, "all_electrons_eV": 45.63, "VASP_eV": {"He and Nb_pv at 400 eV": 61.0, "He and Nb_sv at 400 eV": 49.67, "He_GW and Nb_sv_GW at 900 eV": 47.34}, "error_in_%": {"He and Nb_pv at 400 eV": 33.7, "He and Nb_sv at 400 eV": 8.8, "He_GW and Nb_sv_GW at 900 eV": 3.7}}, {"distance_Å": 0.9, "all_electrons_eV": 29.2, "VASP_eV": {"He and Nb_pv at 400 eV": 38.41, "He and Nb_sv at 400 eV": 29.5, "He_GW and Nb_sv_GW at 900 eV": 29.81}, "error_in_%": {"He and Nb_pv at 400 eV": 31.5, "He and Nb_sv at 400 eV": 1.0, "He_GW and Nb_sv_GW at 900 eV": 2.1}}, {"distance_Å": 1.0, "all_electrons_eV": 18.76, "VASP_eV": {"He and Nb_pv at 400 eV": 23.86, "He and Nb_sv at 400 eV": 18.2, "He_GW and Nb_sv_GW at 900 eV": 18.91}, "error_in_%": {"He and Nb_pv at 400 eV": 27.2, "He and Nb_sv at 400 eV": -3.0, "He_GW and Nb_sv_GW at 900 eV": 0.8}}, {"distance_Å": 1.1, "all_electrons_eV": 11.95, "VASP_eV": {"He and Nb_pv at 400 eV": 14.45, "He and Nb_sv at 400 eV": 11.63, "He_GW and Nb_sv_GW at 900 eV": 11.97}, "error_in_%": {"He and Nb_pv at 400 eV": 21.0, "He and Nb_sv at 400 eV": -2.7, "He_GW and Nb_sv_GW at 900 eV": 0.2}}, {"distance_Å": 1.2, "all_electrons_eV": 7.488, "VASP_eV": {"He and Nb_pv at 400 eV": 8.541, "He and Nb_sv at 400 eV": 7.437, "He_GW and Nb_sv_GW at 900 eV": 7.495}, "error_in_%": {"He and Nb_pv at 400 eV": 14.1, "He and Nb_sv at 400 eV": -0.7, "He_GW and Nb_sv_GW at 900 eV": 0.1}}, {"distance_Å": 1.3, "all_electrons_eV": 4.604, "VASP_eV": {"He and Nb_pv at 400 eV": 5.021, "He and Nb_sv at 400 eV": 4.632, "He_GW and Nb_sv_GW at 900 eV": 4.616}, "error_in_%": {"He and Nb_pv at 400 eV": 9.1, "He and Nb_sv at 400 eV": 0.6, "He_GW and Nb_sv_GW at 900 eV": 0.3}}, {"distance_Å": 1.4, "all_electrons_eV": 2.776, "VASP_eV": {"He and Nb_pv at 400 eV": 2.984, "He and Nb_sv at 400 eV": 2.79, "He_GW and Nb_sv_GW at 900 eV": 2.785}}, {"distance_Å": 1.5, "all_electrons_eV": 1.648, "VASP_eV": {"He and Nb_pv at 400 eV": 1.79, "He and Nb_sv at 400 eV": 1.641, "He_GW and Nb_sv_GW at 900 eV": 1.651}}, {"distance_Å": 1.6, "all_electrons_eV": 0.973, "VASP_eV": {"He and Nb_pv at 400 eV": 1.075, "He and Nb_sv at 400 eV": 0.958, "He_GW and Nb_sv_GW at 900 eV": 0.972}}]}, "run_times": ["a free atom's levels in PySCF, in r²SCAN and then Hartree–Fock, to choose its frozen core, 2 runs (1 atoms): 2 to 13 s each on 16 vCPUs (AMD EPYC).", "all-electron runs of a free atom in PySCF: a search of its configurations in r²SCAN, and then LDA, PBE0, ωB97M-V, Hartree–Fock, MP2 and CCSD(T), 2 runs (1 atoms): 6 to 659 s each on 16 vCPUs (AMD EPYC).", "all-electron runs of the pair at each distance in PySCF: a search of its configurations in r²SCAN, and then LDA, PBE0, ωB97M-V, Hartree–Fock, MP2 and CCSD(T) (2 atoms): 2,997 s on 16 vCPUs (AMD EPYC).", "a search of the pair's configurations, in all-electron Hartree–Fock in PySCF (2 atoms): 360 s on 16 vCPUs (AMD EPYC).", "all-electron runs of a free atom in PySCF, from each high-spin filling of its s and d orbitals: r²SCAN, LDA, PBE0, ωB97M-V, Hartree–Fock, MP2 and CCSD(T) (1 atoms): 623 s on 16 vCPUs (AMD EPYC).", "all-electron r²SCAN single points without spin in PySCF, of the pair and its atoms (2 atoms): 53 s on 16 vCPUs (Intel Xeon)."]}